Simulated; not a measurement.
{"material": "amorphous SiO₂/largely crystalline HfO₂ with an oxide layer of Ge, at 3.6×10¹⁴ cations/cm²", "family": "thinner and thicker dipole layers between amorphous silica and largely crystalline hafnia", "design": {"dopant": "Ge", "codopant": null, "share": 50, "cations": 4}, "added_cations_1e14_per_cm2": {"Ge": 3.63}, "method": "Learned potentials made this structure. NEP89 quenched the two films, and PET-MAD relaxed them, and then, with every mass set to 25 u, melted the middle of the stack at 5000 K, held it at 3200 K for 4.5 ps, cooled it to 1400 K in 9 ps and then to 100 K, and relaxed it. r²SCAN at 500 eV (PAW, Γ point, dipole correction) then relaxed it for up to 12 steps, towards 0.12 eV/Å. Atoms tagged 0 stayed where the potentials put them, and those tagged 2 moved as one body. The undoped stacks' and crystalline oxides' values were calculated beforehand in the DFT code, with the same PAW files. A threshold shift is the vacuum step of a blank, which is the same stack with a layer of HfO₂, less this stack's. The blank's layer has as many cations as this one. What HSE06 adds to the blank is taken from a blank with eight. No cell was tested for whether bonds still join the silica to the hafnia.", "check_against_measurements": "At this dose the method failed its check. With La, Al and Y, mean shifts from the blank were 0.165 V off, where predicting no shift gives 0.166, though the three came out in the measured order. From the stack with no layer, which wasn't the check's zero, they were 0.05 V off. The measured values were interpolated or scaled from other doses, and the other elements and quantities are unchecked at this one. No measured shift was compared for Ge.", "limits": "There is no silicon channel, gate metal or fixed charge, and the layer was put at the interface by hand. The potentials have no explicit long-range electrostatics. PET-MAD's energies favour large dipoles more than r²SCAN's do, so it probably exaggerates differences between layers. The slab's free faces can set its gap. The melt's height is fixed by an assumed volume for each oxide, which the added thickness mostly repeats.", "note": "This is one small glass. Its step scatters from glass to glass by 0.6 to 1.2 V, depending on the layer, so only the mean of many is a prediction. A state's shares are as the DFT code divides it among the atoms, and another division would give other shares.", "zero_of_the_shifts": "The blank only adds HfO₂ to HfO₂, which should shift nothing, yet its vacuum step lies 0.21 ± 0.05 V from that of the stack with no layer, for an unknown cause. So the zero of these shifts is unsure by about that much, and those from the blank were mostly more negative than the measured ones.", "threshold_shift_of_all_cells_V": {"mean": 0.013, "standard_error": 0.075, "cells": 125, "mean_from_the_stack_with_no_layer": 0.232}, "r2SCAN": {"vacuum_step_hafnia_less_silica_eV": -2.015, "slab_gap_eV": 4.332, "highest_filled_state_shares": {"O": 0.96, "Si": 0.01, "Hf": 0.02, "Ge": 0.01}, "lowest_empty_state_shares": {"O": 0.39, "Si": 0.0, "Hf": 0.61, "Ge": 0.0}, "threshold_shift_V": 0.059, "largest_force_left_eV_per_angstrom": 0.089, "dopants": {"Ge": {"effective_coordination_number": 3.99, "oxygen_bond_angstrom": 1.753, "share_of_its_oxygens_on_Si": 0.5, "share_of_its_oxygens_on_Hf": 0.5}}, "Si_O_Si_bridges": 42, "oxygens_on_one_Si": 12, "O_O_bonds": 0}, "structure_from_the_learned_potentials": {"cell_angstrom": [10.5, 10.5, 28.0], "elements": "O O O O O Si O Si O O O O Si O Si O Si O Si O O O O Si O Si Si Si O Si O O O Si O Si Si O Si Si O O Si O O Si O Si O O O O O O O Si Si O O O O Si O O O O O O Si O O Si O O O O Hf O Hf Hf Hf Hf O O O O O O O Hf O O O O O O Hf O Hf Hf O O O O O O Hf O O O O Hf O Hf O O O Hf O Hf O O O O Hf O O O O O Hf Hf Hf O O Hf Hf O O Hf O Hf Hf Hf O O O Ge O O O O Ge Ge O Ge", "tags": "111010001010100110011111111010010001111111010010001100111010000001000010112111222221212221211121221211112122112121212222221122122212111112112112111111111111", "positions_angstrom": [[4.138, 1.814, 10.283], [2.312, 7.606, 9.886], [8.811, 5.614, 12.871], [7.817, 4.798, 8.164], [0.604, 4.557, 12.105], [1.522, 1.25, 6.413], [5.402, 3.393, 7.907], [4.64, 0.647, 6.544], [2.43, 2.861, 12.097], [2.52, 8.545, 5.593], [4.378, 4.789, 9.931], [1.077, 5.396, 6.893], [5.431, 0.982, 9.655], [9.558, 6.74, 8.125], [8.636, 4.002, 7.007], [9.402, 0.928, 9.388], [1.9, 7.234, 11.397], [3.071, 0.876, 6.299], [10.462, 2.067, 8.766], [10.349, 2.215, 12.541], [7.335, 0.058, 16.894], [7.614, 6.826, 9.86], [2.841, 0.355, 12.274], [9.943, 5.596, 11.731], [8.521, 0.308, 11.891], [6.746, 7.998, 10.555], [5.161, 3.439, 14.793], [1.106, 8.886, 6.31], [6.541, 6.795, 14.607], [4.436, 5.568, 5.912], [0.708, 10.421, 5.85], [0.67, 2.762, 10.065], [4.964, 9.688, 5.91], [10.241, 6.297, 6.705], [1.336, 2.779, 5.807], [3.556, 0.36, 10.842], [4.509, 6.036, 10.986], [6.949, 1.408, 9.934], [1.992, 9.802, 13.194], [8.16, 0.347, 10.301], [3.024, 6.106, 11.669], [9.409, 5.082, 10.278], [2.011, 4.146, 6.44], [5.049, 10.176, 10.64], [1.316, 8.785, 7.937], [4.153, 4.334, 8.391], [7.717, 2.544, 16.983], [5.995, 3.208, 6.382], [0.04, 7.7, 5.927], [4.352, 5.691, 7.532], [0.309, 6.956, 11.515], [7.5, 9.364, 9.974], [7.597, 3.036, 6.277], [9.241, 5.176, 6.038], [2.658, 10.149, 9.701], [0.882, 3.055, 11.648], [5.863, 7.196, 13.171], [9.753, 3.099, 7.748], [6.854, 8.048, 12.193], [5.626, 4.54, 5.517], [3.855, 8.33, 7.832], [4.02, 8.399, 6.202], [4.667, 7.1, 5.466], [5.421, 1.825, 5.778], [1.115, 1.322, 7.958], [5.189, 7.402, 10.311], [2.792, 3.655, 7.793], [5.012, 0.698, 8.128], [2.661, 8.774, 8.854], [3.067, 4.83, 5.398], [2.073, 2.069, 14.891], [8.626, 5.834, 9.093], [0.532, 5.244, 17.111], [5.796, 2.958, 18.772], [2.3, 1.986, 22.601], [5.473, 5.848, 12.308], [4.086, 9.535, 18.371], [5.854, 5.544, 18.94], [7.55, 8.383, 22.174], [2.298, 5.797, 21.079], [0.549, 8.384, 22.177], [0.55, 3.133, 22.176], [7.55, 6.91, 20.786], [9.309, 10.402, 18.719], [0.549, 9.635, 20.592], [9.292, 3.057, 18.967], [0.55, 1.662, 20.786], [5.801, 7.238, 22.6], [0.55, 4.385, 20.594], [5.91, 6.762, 17.27], [9.297, 9.677, 22.547], [4.069, 5.786, 17.108], [7.286, 5.264, 16.81], [7.911, 7.711, 17.548], [9.298, 1.986, 22.6], [2.525, 2.968, 18.074], [4.05, 8.383, 22.177], [7.548, 1.661, 20.786], [5.907, 1.574, 17.301], [5.799, 5.797, 21.078], [4.656, 8.423, 16.472], [2.349, 5.383, 18.991], [5.696, 8.247, 18.688], [9.342, 6.389, 15.61], [2.299, 7.237, 22.602], [9.135, 5.619, 18.836], [5.798, 0.548, 21.076], [9.299, 7.236, 22.602], [5.808, 0.28, 18.952], [2.504, 8.276, 18.31], [4.047, 4.383, 20.595], [0.728, 9.473, 18.478], [7.549, 9.634, 20.59], [2.052, 6.568, 17.257], [4.047, 9.633, 20.593], [0.639, 10.468, 16.757], [2.297, 9.678, 22.55], [2.299, 0.548, 21.077], [0.55, 6.911, 20.787], [9.299, 0.548, 21.075], [5.799, 1.987, 22.601], [5.799, 4.429, 22.552], [6.652, 3.881, 14.473], [2.711, 9.777, 14.659], [7.549, 3.133, 22.177], [4.05, 1.661, 20.787], [2.179, 8.406, 12.451], [4.049, 6.91, 20.79], [7.547, 4.384, 20.593], [2.296, 4.428, 22.553], [7.62, 4.038, 18.479], [9.3, 5.798, 21.078], [7.426, 9.402, 18.511], [0.283, 2.417, 17.015], [2.291, 0.264, 18.906], [2.112, 1.424, 16.737], [4.128, 4.232, 18.421], [9.299, 4.426, 22.55], [4.06, 0.584, 17.009], [9.212, 1.159, 16.709], [5.8, 9.679, 22.55], [0.576, 3.842, 18.491], [7.938, 5.399, 14.643], [4.049, 3.133, 22.178], [4.927, 3.178, 16.414], [4.745, 2.042, 13.978], [9.064, 1.002, 14.758], [9.649, 0.766, 13.145], [3.838, 4.289, 14.276], [0.424, 10.091, 13.281], [4.589, 8.086, 13.603], [0.177, 7.686, 17.736], [9.359, 6.571, 17.325], [3.116, 2.751, 13.678], [2.384, 7.165, 15.412], [3.625, 8.308, 15.035]]}, "structure_after_r2SCAN": {"cell_angstrom": [10.5, 10.5, 28.0], "elements": "O O O O O Si O Si O O O O Si O Si O Si O Si O O O O Si O Si Si Si O Si O O O Si O Si Si O Si Si O O Si O O Si O Si O O O O O O O Si Si O O O O Si O O O O O O Si O O Si O O O O Hf O Hf Hf Hf Hf O O O O O O O Hf O O O O O O Hf O Hf Hf O O O O O O Hf O O O O Hf O Hf O O O Hf O Hf O O O O Hf O O O O O Hf Hf Hf O O Hf Hf O O Hf O Hf Hf Hf O O O Ge O O O O Ge Ge O Ge", "tags": "111010001010100110011111111010010001111111010010001100111010000001000010112111222221212221211121221211112122112121212222221122122212111112112112111111111111", "positions_angstrom": [[4.206, 1.781, 10.296], [2.376, 7.565, 9.86], [8.788, 5.618, 12.658], [7.817, 4.798, 8.164], [0.614, 4.517, 12.11], [1.522, 1.25, 6.413], [5.402, 3.393, 7.907], [4.64, 0.647, 6.544], [2.477, 2.842, 11.91], [2.52, 8.545, 5.593], [4.418, 4.771, 9.922], [1.077, 5.396, 6.893], [5.48, 0.954, 9.639], [9.558, 6.74, 8.125], [8.636, 4.002, 7.007], [9.431, 0.905, 9.368], [2.004, 7.196, 11.377], [3.071, 0.876, 6.299], [10.462, 2.067, 8.766], [10.429, 2.154, 12.526], [7.615, -0.337, 16.643], [7.63, 6.798, 9.871], [2.944, 0.338, 12.276], [10.024, 5.587, 11.645], [8.576, 0.271, 11.864], [6.801, 7.992, 10.554], [5.349, 3.09, 14.489], [1.106, 8.886, 6.31], [6.653, 6.551, 14.547], [4.436, 5.568, 5.912], [0.708, 10.421, 5.85], [0.646, 2.789, 10.038], [4.964, 9.688, 5.91], [10.241, 6.297, 6.705], [1.336, 2.779, 5.807], [3.621, 0.325, 10.817], [4.59, 6.002, 10.975], [6.992, 1.383, 9.919], [2.081, 9.755, 13.15], [8.204, 0.325, 10.284], [3.118, 6.072, 11.678], [9.518, 5.082, 10.19], [2.011, 4.146, 6.44], [5.093, 10.123, 10.591], [1.316, 8.785, 7.937], [4.153, 4.334, 8.391], [7.817, 2.188, 16.612], [5.995, 3.208, 6.382], [0.04, 7.7, 5.927], [4.352, 5.691, 7.532], [0.415, 6.936, 11.515], [7.542, 9.344, 9.951], [7.597, 3.036, 6.277], [9.241, 5.176, 6.038], [2.654, 10.132, 9.727], [0.905, 3.029, 11.611], [6.032, 7.082, 13.111], [9.753, 3.099, 7.748], [7.009, 7.985, 12.181], [5.626, 4.54, 5.517], [3.855, 8.33, 7.832], [4.02, 8.399, 6.202], [4.667, 7.1, 5.466], [5.421, 1.825, 5.778], [1.115, 1.322, 7.958], [5.242, 7.397, 10.341], [2.792, 3.655, 7.793], [5.012, 0.698, 8.128], [2.661, 8.774, 8.854], [3.067, 4.83, 5.398], [2.28, 1.737, 14.571], [8.626, 5.834, 9.093], [0.857, 4.785, 16.739], [6.012, 2.468, 18.463], [2.56, 1.433, 22.264], [5.609, 5.756, 12.245], [4.322, 9.077, 18.065], [6.099, 5.049, 18.6], [7.81, 7.83, 21.837], [2.558, 5.244, 20.742], [0.81, 7.832, 21.84], [0.81, 2.58, 21.84], [7.81, 6.357, 20.449], [9.554, 9.969, 18.494], [0.809, 9.082, 20.255], [9.526, 2.437, 18.388], [0.81, 1.109, 20.45], [6.061, 6.686, 22.264], [0.81, 3.832, 20.257], [6.103, 6.347, 16.933], [9.558, 9.124, 22.211], [4.304, 5.346, 16.777], [7.467, 4.846, 16.493], [8.184, 7.232, 17.276], [9.559, 1.433, 22.263], [2.801, 2.466, 17.761], [4.31, 7.83, 21.841], [7.809, 1.108, 20.449], [6.122, 1.103, 16.977], [6.059, 5.244, 20.742], [4.792, 8.033, 16.229], [2.595, 4.881, 18.654], [5.956, 7.782, 18.361], [9.572, 5.874, 15.321], [2.559, 6.684, 22.266], [9.431, 5.048, 18.476], [6.059, -0.005, 20.739], [9.56, 6.684, 22.265], [6.051, -0.209, 18.633], [2.729, 7.806, 18.013], [4.308, 3.83, 20.258], [0.97, 9.005, 18.158], [7.809, 9.081, 20.254], [2.324, 6.123, 16.922], [4.308, 9.08, 20.256], [0.816, 10.082, 16.518], [2.557, 9.125, 22.214], [2.559, -0.005, 20.74], [0.81, 6.358, 20.45], [9.56, -0.004, 20.738], [6.059, 1.434, 22.264], [6.059, 3.876, 22.216], [6.831, 3.54, 14.134], [2.804, 9.607, 14.628], [7.809, 2.58, 21.84], [4.31, 1.108, 20.451], [2.342, 8.374, 12.407], [4.309, 6.357, 20.453], [7.807, 3.831, 20.256], [2.556, 3.875, 22.217], [7.8, 3.584, 18.108], [9.56, 5.245, 20.741], [7.685, 8.941, 18.182], [0.651, 2.055, 16.601], [2.547, -0.235, 18.595], [2.361, 0.935, 16.346], [4.372, 3.74, 18.068], [9.559, 3.874, 22.213], [4.304, 0.142, 16.71], [9.462, 0.949, 16.697], [6.06, 9.126, 22.213], [0.883, 3.389, 18.104], [8.031, 5.095, 14.387], [4.31, 2.58, 21.841], [5.133, 2.735, 16.096], [4.906, 1.769, 13.585], [9.223, 0.861, 14.717], [9.738, 0.687, 13.1], [4.034, 3.999, 14.075], [0.516, 10.002, 13.155], [4.775, 8.023, 13.461], [0.422, 7.207, 17.443], [9.609, 6.11, 17.022], [3.278, 2.514, 13.392], [2.527, 6.875, 15.103], [3.719, 8.076, 14.82]]}, "run_times": ["melt and quench of 2 cells with the learned potential PET-MAD, 64 runs (156 atoms): 2,518 to 5,607 s each on 4 vCPUs (AMD EPYC, Intel Xeon).", "r²SCAN relaxation, 128 runs (156 atoms): 89 to 1,239 s each on 16 vCPUs (AMD EPYC, Intel Xeon).", "HSE06 single point, 3 runs (156 atoms): 444 to 1,556 s each on 16 vCPUs (AMD EPYC, Intel Xeon)."]}